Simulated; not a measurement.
{"material": "amorphous Al₀.₆B₀.₄O₁.₅ on Si", "family": "amorphous insulators on silicon, germanium and other cubic channels", "design": {"channel": "Si", "host": "Al", "guest": "B", "share": 0.4, "nitrogen": 0}, "what": "one periodic stack of amorphous Al₀.₆B₀.₄O₁.₅ and Si(001), with two interfaces", "formula": "Al34B22O100Si88", "method": "A stack is periodic, with two abrupt interfaces on Si(001), and has no native oxide, interlayer, hydrogen or fixed charge. The insulator has just enough extra anions to take the electrons of the faces' cut bonds. The insulator was melted and quenched between the faces by the learned potential PET-MAD, with every mass set to 25 u, under restraints that keep the channel whole, its back bonds free of anions, the anions apart and the film unpolarised. Then r²SCAN relaxed it for up to about eight steps at one k-point, with the channel's inner planes held, and lined up the two sides by the potentials at their atoms. The insulator's edges are medians over 6 cells of the glass alone, which PET-MAD quenched and r²SCAN relaxed. They are from PBE0 with 1/ε∞ of exact exchange, in one snapshot of PET-MAD's zero-point and 300 K vibrations. The channel's edges are HSE06's at r²SCAN's lattice, with the valence edge raised as spin–orbit coupling raises r²SCAN's. The code is our DFT code, but for the channel's lattice and spin–orbit shift and the glass's ε∞, which are VASP's.", "check_against_measurements": {"summary": "This method failed its check, against internal photoemission from one group on 12 channels and photoemission from seven groups on silicon. Between channels, a change in the insulator's conduction edge over the channel's valence edge was 0.68 eV off (root mean square), where 0.5 was allowed and predicting no change gives 0.70. A change of insulator was 0.69 eV off for electrons, against 0.64, and 0.87 for holes, against 0.92. Without silica, both were about twice as far off as predicting no change. Against internal photoemission, the conduction edges of insulators other than silica lay 0.5 eV too low on silicon, on average, and 0.5 eV too high on germanium. Barriers for holes were 0.7 eV too high on average, and Al₂O₃'s and HfO₂'s on silicon 0.9 to 2.3 eV too high. Nine of the alloy channels weren't compared, SiGe among them. The channel's gap, which the barrier for electrons subtracts, is unchecked, as are the density, the permittivity and the bonds.", "properties": {}}, "caveats": ["The potential feels no long-range field, and it sets where the ions near the interface end up, and so the interface's dipole. Melting eight pairs again in r²SCAN moved their mean barriers by up to 0.7 eV, and the standard errors leave that out.", "A stack has a gap if r²SCAN gives it over 0.3 eV at its one k-point. The others are averaged in, and the mean is unsound if they are the majority.", "By our own rule, a cell is partly crystallised if its cations' strongest Bragg peak is over half a perfect crystal's. Glassy ones have 0.15 to 0.4 of it, and some lie between.", "The hybrid's gaps of these glasses can miss those of real films by about 2 eV either way. Silica's is 9.9 eV against a measured 8.9 (Afanas'ev and Stesmans, 2000)."], "why_null": "On silicon, melts by this potential put the conduction edges of Al₂O₃, AlN and ZrO₂ 0.9 to 1.7 eV below those from internal photoemission, so such melts' barriers are left null where the cations are mostly Al or mostly Zr.", "against_photoemission": "This very pair wasn't compared. In the check's Al₂O₃ on Si, the insulator's conduction edge over the channel's valence edge is 1.37 eV below the median of 4 series of measurements (whose values span 0.6 eV), and the barrier for holes is 1.87 eV above the median of 6 series of measurements (whose values span 1.0 eV). This design may miss by another amount.", "this_stack": {"electron_barrier_ev": null, "hole_barrier_ev": null, "r2scan_gap_at_one_k_point_ev": 1.186}, "mean_of_all_stacks": {"electron_barrier_ev": null, "hole_barrier_ev": null, "percent_with_a_gap": 90.0}, "partly_crystallised": false, "strongest_bragg_peak_of_the_cations": 0.21, "mean_atom_of_the_channel_faces": {"bonds_to_insulator_anions": 2.0, "bonds_to_insulator_cations": 0.0, "bonds_along_the_face": 0.0, "share_with_under_four_bonds": 0.0}, "largest_force_left_ev_angstrom": 0.118, "quench_ps": 13.8, "structure_from_learned_potential": {"lattice_angstrom": [[10.88, 0.0, 0.0], [0.0, 10.88, 0.0], [0.0, 0.0, 32.182]], "sites_fractional": [["Si", 0.9883, 0.9754, 0.4225], ["Si", 0.2572, 0.2873, 0.4239], ["Si", 0.0262, 0.5336, 0.4248], ["Si", 0.2409, 0.733, 0.4227], ["Si", 0.5165, 0.021, 0.4235], ["Si", 0.7274, 0.221, 0.4191], ["Si", 0.4937, 0.4603, 0.4278], ["Si", 0.7699, 0.7789, 0.4287], ["Si", 0.1235, 0.3884, 0.3793], ["Si", 0.3687, 0.1324, 0.3842], ["Si", 0.1304, 0.8723, 0.3803], ["Si", 0.3895, 0.6202, 0.3852], ["Si", 0.6199, 0.3627, 0.378], ["Si", 0.8786, 0.1178, 0.3808], ["Si", 0.6306, 0.881, 0.3821], ["Si", 0.869, 0.6283, 0.3848], ["Si", 0.0002, 0.2525, 0.3395], ["Si", 0.2522, 0.0021, 0.3396], ["Si", 0.9972, 0.7486, 0.3393], ["Si", 0.2572, 0.5064, 0.3386], ["Si", 0.4924, 0.2447, 0.337], ["Si", 0.7517, 0.0007, 0.3374], ["Si", 0.5036, 0.7515, 0.3406], ["Si", 0.75, 0.4988, 0.3402], ["Si", 0.125, 0.125, 0.2958], ["Si", 0.375, 0.375, 0.2958], ["Si", 0.125, 0.625, 0.2958], ["Si", 0.375, 0.875, 0.2958], ["Si", 0.625, 0.125, 0.2958], ["Si", 0.875, 0.375, 0.2958], ["Si", 0.625, 0.625, 0.2958], ["Si", 0.875, 0.875, 0.2958], ["Si", 0.0, 0.0, 0.2535], ["Si", 0.25, 0.25, 0.2535], ["Si", 0.0, 0.5, 0.2535], ["Si", 0.25, 0.75, 0.2535], ["Si", 0.5, 0.0, 0.2535], ["Si", 0.75, 0.25, 0.2535], ["Si", 0.5, 0.5, 0.2535], ["Si", 0.75, 0.75, 0.2535], ["Si", 0.125, 0.375, 0.2113], ["Si", 0.375, 0.125, 0.2113], ["Si", 0.125, 0.875, 0.2113], ["Si", 0.375, 0.625, 0.2113], ["Si", 0.625, 0.375, 0.2113], ["Si", 0.875, 0.125, 0.2113], ["Si", 0.625, 0.875, 0.2113], ["Si", 0.875, 0.625, 0.2113], ["Si", 0.0, 0.25, 0.169], ["Si", 0.25, 0.0, 0.169], ["Si", 0.0, 0.75, 0.169], ["Si", 0.25, 0.5, 0.169], ["Si", 0.5, 0.25, 0.169], ["Si", 0.75, 0.0, 0.169], ["Si", 0.5, 0.75, 0.169], ["Si", 0.75, 0.5, 0.169], ["Si", 0.125, 0.125, 0.1268], ["Si", 0.375, 0.375, 0.1268], ["Si", 0.125, 0.625, 0.1268], ["Si", 0.375, 0.875, 0.1268], ["Si", 0.625, 0.125, 0.1268], ["Si", 0.875, 0.375, 0.1268], ["Si", 0.625, 0.625, 0.1268], ["Si", 0.875, 0.875, 0.1268], ["Si", 0.0074, 0.9963, 0.0842], ["Si", 0.2526, 0.245, 0.0826], ["Si", 0.0017, 0.504, 0.0839], ["Si", 0.247, 0.752, 0.0835], ["Si", 0.5039, 0.0001, 0.083], ["Si", 0.7496, 0.2475, 0.0863], ["Si", 0.501, 0.5022, 0.0861], ["Si", 0.7504, 0.7489, 0.0827], ["Si", 0.1263, 0.3769, 0.0426], ["Si", 0.3856, 0.124, 0.0381], ["Si", 0.1325, 0.8791, 0.0375], ["Si", 0.3808, 0.6303, 0.0441], ["Si", 0.6276, 0.3771, 0.0461], ["Si", 0.8775, 0.1233, 0.0463], ["Si", 0.6307, 0.8787, 0.0392], ["Si", 0.8824, 0.6308, 0.0392], ["Si", 0.9725, 0.2709, 0.0051], ["Si", 0.2823, 0.9825, 0.9937], ["Si", 0.9841, 0.778, 0.9948], ["Si", 0.284, 0.4776, 0.0055], ["Si", 0.4984, 0.2754, 0.9989], ["Si", 0.7794, 0.9901, 0.9991], ["Si", 0.4839, 0.7699, 0.9993], ["Si", 0.7683, 0.4796, 0.0041], ["B", 0.9025, 0.5329, 0.8402], ["O", 0.3463, 0.0129, 0.7638], ["O", 0.3733, 0.3752, 0.4371], ["Al", 0.6301, 0.8194, 0.5159], ["O", 0.3869, 0.643, 0.7701], ["O", 0.7834, 0.5035, 0.8611], ["O", 0.3666, 0.0395, 0.6188], ["Al", 0.4465, 0.4674, 0.6059], ["O", 0.5013, 0.31, 0.5947], ["O", 0.028, 0.2034, 0.9659], ["O", 0.0465, 0.279, 0.6905], ["B", 0.2453, 0.0725, 0.6195], ["O", 0.1642, 0.5288, 0.8947], ["B", 0.7569, 0.6919, 0.6983], ["O", 0.6676, 0.2506, 0.5305], ["Al", 0.1235, 0.1456, 0.9282], ["O", 0.5465, 0.7324, 0.8323], ["B", 0.9259, 0.326, 0.6983], ["Al", 0.7351, 0.4546, 0.658], ["O", 0.6202, 0.3455, 0.6751], ["B", 0.0445, 0.927, 0.8828], ["Al", 0.4263, 0.8055, 0.7309], ["O", 0.4747, 0.5048, 0.8326], ["Al", 0.4779, 0.9355, 0.6367], ["B", 0.0111, 0.6898, 0.5797], ["B", 0.5646, 0.7104, 0.5895], ["O", 0.2311, 0.2061, 0.6194], ["B", 0.2665, 0.8502, 0.8582], ["O", 0.3606, 0.4484, 0.9096], ["O", 0.4708, 0.6688, 0.7053], ["O", 0.9196, 0.6077, 0.5617], ["O", 0.94, 0.1287, 0.8273], ["O", 0.6706, 0.7168, 0.562], ["Al", 0.6301, 0.1765, 0.6717], ["O", 0.3149, 0.4333, 0.5767], ["O", 0.2798, 0.2071, 0.537], ["B", 0.4086, 0.837, 0.4786], ["O", 0.5856, 0.5686, 0.9002], ["Al", 0.1428, 0.2541, 0.5155], ["O", 0.2343, 0.5404, 0.9621], ["O", 0.6916, 0.5287, 0.9624], ["Al", 0.1494, 0.7578, 0.703], ["B", 0.2259, 0.2756, 0.8039], ["O", 0.3481, 0.9395, 0.8464], ["O", 0.3238, 0.2091, 0.8165], ["O", 0.5679, 0.2492, 0.9548], ["O", 0.8579, 0.2732, 0.7294], ["B", 0.8599, 0.1387, 0.6222], ["B", 0.447, 0.5926, 0.7366], ["O", 0.7778, 0.3023, 0.4571], ["B", 0.5623, 0.2439, 0.8347], ["O", 0.8224, 0.2499, 0.9042], ["Al", 0.6899, 0.3795, 0.4929], ["O", 0.1261, 0.6411, 0.58], ["B", 0.8898, 0.7562, 0.8641], ["O", 0.1946, 0.6123, 0.6957], ["O", 0.5283, 0.8532, 0.77], ["O", 0.784, 0.4732, 0.5236], ["Al", 0.1636, 0.4873, 0.5804], ["O", 0.8904, 0.8667, 0.4334], ["O", 0.7126, 0.0758, 0.876], ["Al", 0.7554, 0.5737, 0.5662], ["B", 0.2337, 0.9422, 0.7617], ["O", 0.0337, 0.7289, 0.9504], ["O", 0.4503, 0.9464, 0.4605], ["O", 0.4275, 0.9196, 0.6903], ["Al", 0.0205, 0.9107, 0.6306], ["O", 0.4803, 0.1877, 0.6997], ["B", 0.8483, 0.1455, 0.7278], ["Al", 0.8823, 0.1148, 0.8755], ["Al", 0.2388, 0.4766, 0.6745], ["O", 0.5262, 0.5929, 0.5924], ["O", 0.769, 0.746, 0.8605], ["O", 0.0789, 0.4021, 0.5428], ["O", 0.9764, 0.7992, 0.5944], ["O", 0.5643, 0.2958, 0.8731], ["O", 0.4759, 0.7792, 0.5072], ["O", 0.3827, 0.8711, 0.982], ["O", 0.0414, 0.0365, 0.4649], ["O", 0.645, 0.9239, 0.8272], ["O", 0.8417, 0.0718, 0.4897], ["Al", 0.377, 0.0645, 0.7091], ["O", 0.801, 0.6501, 0.737], ["Al", 0.8676, 0.4039, 0.8966], ["O", 0.145, 0.0031, 0.6185], ["O", 0.9574, 0.2079, 0.6139], ["O", 0.8535, 0.3592, 0.9936], ["O", 0.5426, 0.6931, 0.9593], ["O", 0.6378, 0.973, 0.5278], ["O", 0.7228, 0.4444, 0.6013], ["Al", 0.9509, 0.4859, 0.5213], ["O", 0.1475, 0.2614, 0.8929], ["O", 0.0098, 0.1697, 0.5226], ["O", 0.8798, 0.8843, 0.9855], ["Al", 0.1296, 0.3913, 0.864], ["O", 0.1717, 0.2673, 0.4631], ["O", 0.8961, 0.5698, 0.7979], ["O", 0.2521, 0.8337, 0.7388], ["O", 0.4896, 0.4686, 0.7396], ["O", 0.74, 0.1933, 0.6209], ["O", 0.586, 0.298, 0.7984], ["O", 0.7324, 0.0608, 0.9584], ["O", 0.3881, 0.3769, 0.9917], ["B", 0.795, 0.5942, 0.7744], ["O", 0.5704, 0.4633, 0.4713], ["Al", 0.0287, 0.0936, 0.7857], ["O", 0.1379, 0.4291, 0.6324], ["O", 0.5189, 0.8083, 0.6087], ["B", 0.5715, 0.837, 0.8083], ["Al", 0.4933, 0.4388, 0.8832], ["B", 0.6362, 0.0314, 0.8459], ["Al", 0.67, 0.6253, 0.8519], ["Al", 0.0296, 0.6056, 0.9166], ["O", 0.9315, 0.0702, 0.7432], ["O", 0.9367, 0.4903, 0.9337], ["Al", 0.6833, 0.1776, 0.9256], ["O", 0.1345, 0.6341, 0.4357], ["O", 0.9628, 0.649, 0.8656], ["O", 0.749, 0.1005, 0.7042], ["O", 0.94, 0.8708, 0.8686], ["O", 0.9771, 0.4933, 0.4696], ["B", 0.9627, 0.0943, 0.4936], ["O", 0.8735, 0.0144, 0.6362], ["Al", 0.5632, 0.4521, 0.7888], ["O", 0.7541, 0.8155, 0.6907], ["O", 0.2902, 0.7292, 0.8506], ["O", 0.2317, 0.0501, 0.9526], ["O", 0.0452, 0.8422, 0.6782], ["Al", 0.3426, 0.2658, 0.5797], ["O", 0.2807, 0.3554, 0.7106], ["O", 0.2975, 0.791, 0.4652], ["O", 0.5384, 0.1112, 0.8329], ["O", 0.9737, 0.4254, 0.8525], ["Al", 0.4033, 0.6537, 0.8237], ["O", 0.2067, 0.3903, 0.8171], ["O", 0.0154, 0.0406, 0.9014], ["Al", 0.3806, 0.063, 0.8161], ["O", 0.1595, 0.8844, 0.8786], ["Al", 0.6633, 0.2945, 0.5839], ["O", 0.1343, 0.9699, 0.7833], ["Al", 0.0866, 0.2739, 0.6348], ["Al", 0.4562, 0.3566, 0.6967], ["B", 0.6082, 0.5995, 0.9425], ["O", 0.8825, 0.4087, 0.6722], ["Al", 0.6932, 0.0995, 0.5035], ["O", 0.6119, 0.0195, 0.6505], ["Al", 0.1762, 0.2368, 0.7214], ["O", 0.7226, 0.6089, 0.669], ["B", 0.259, 0.505, 0.9224], ["O", 0.7156, 0.7565, 0.4746], ["O", 0.6785, 0.5663, 0.7928], ["Al", 0.7513, 0.9596, 0.6715], ["O", 0.1388, 0.2211, 0.7749], ["O", 0.3962, 0.4591, 0.6572], ["O", 0.6252, 0.1194, 0.4469], ["O", 0.2277, 0.1028, 0.7006]]}, "structure_after_r2scan": {"lattice_angstrom": [[10.88, 0.0, 0.0], [0.0, 10.88, 0.0], [0.0, 0.0, 32.182]], "sites_fractional": [["Si", 0.9863, 0.973, 0.4213], ["Si", 0.2568, 0.2866, 0.4217], ["Si", 0.0256, 0.5347, 0.423], ["Si", 0.2401, 0.7319, 0.4211], ["Si", 0.5157, 0.0199, 0.4219], ["Si", 0.7274, 0.2204, 0.4174], ["Si", 0.4912, 0.4596, 0.4258], ["Si", 0.7684, 0.7782, 0.4273], ["Si", 0.1224, 0.3886, 0.3785], ["Si", 0.3678, 0.1312, 0.3839], ["Si", 0.1302, 0.872, 0.3797], ["Si", 0.3893, 0.6199, 0.3847], ["Si", 0.6191, 0.3626, 0.3772], ["Si", 0.8792, 0.1174, 0.3804], ["Si", 0.6293, 0.8804, 0.3815], ["Si", 0.8679, 0.6281, 0.3843], ["Si", 0.0001, 0.2524, 0.3388], ["Si", 0.2518, 0.0015, 0.3389], ["Si", 0.9966, 0.7484, 0.3388], ["Si", 0.2568, 0.5061, 0.3381], ["Si", 0.4917, 0.2437, 0.3366], ["Si", 0.7514, 0.0006, 0.3371], ["Si", 0.5029, 0.7507, 0.3399], ["Si", 0.75, 0.4985, 0.3396], ["Si", 0.125, 0.125, 0.2958], ["Si", 0.375, 0.375, 0.2958], ["Si", 0.125, 0.625, 0.2958], ["Si", 0.375, 0.875, 0.2958], ["Si", 0.625, 0.125, 0.2958], ["Si", 0.875, 0.375, 0.2958], ["Si", 0.625, 0.625, 0.2958], ["Si", 0.875, 0.875, 0.2958], ["Si", 0.0, 0.0, 0.2535], ["Si", 0.25, 0.25, 0.2535], ["Si", 0.0, 0.5, 0.2535], ["Si", 0.25, 0.75, 0.2535], ["Si", 0.5, 0.0, 0.2535], ["Si", 0.75, 0.25, 0.2535], ["Si", 0.5, 0.5, 0.2535], ["Si", 0.75, 0.75, 0.2535], ["Si", 0.125, 0.375, 0.2113], ["Si", 0.375, 0.125, 0.2113], ["Si", 0.125, 0.875, 0.2113], ["Si", 0.375, 0.625, 0.2113], ["Si", 0.625, 0.375, 0.2113], ["Si", 0.875, 0.125, 0.2113], ["Si", 0.625, 0.875, 0.2113], ["Si", 0.875, 0.625, 0.2113], ["Si", 0.0, 0.25, 0.169], ["Si", 0.25, 0.0, 0.169], ["Si", 0.0, 0.75, 0.169], ["Si", 0.25, 0.5, 0.169], ["Si", 0.5, 0.25, 0.169], ["Si", 0.75, 0.0, 0.169], ["Si", 0.5, 0.75, 0.169], ["Si", 0.75, 0.5, 0.169], ["Si", 0.125, 0.125, 0.1268], ["Si", 0.375, 0.375, 0.1268], ["Si", 0.125, 0.625, 0.1268], ["Si", 0.375, 0.875, 0.1268], ["Si", 0.625, 0.125, 0.1268], ["Si", 0.875, 0.375, 0.1268], ["Si", 0.625, 0.625, 0.1268], ["Si", 0.875, 0.875, 0.1268], ["Si", 0.0059, 0.9965, 0.0839], ["Si", 0.2513, 0.2453, 0.0827], ["Si", 0.0008, 0.5033, 0.084], ["Si", 0.2458, 0.7523, 0.0835], ["Si", 0.5022, 0.0004, 0.083], ["Si", 0.749, 0.247, 0.0861], ["Si", 0.4991, 0.5031, 0.086], ["Si", 0.7493, 0.7486, 0.0828], ["Si", 0.1222, 0.3738, 0.0422], ["Si", 0.3808, 0.1223, 0.0378], ["Si", 0.1285, 0.8766, 0.0369], ["Si", 0.3764, 0.6286, 0.0434], ["Si", 0.6227, 0.3746, 0.0463], ["Si", 0.8742, 0.1206, 0.0453], ["Si", 0.6265, 0.8761, 0.0394], ["Si", 0.8782, 0.6275, 0.0392], ["Si", 0.9675, 0.2687, 0.0043], ["Si", 0.2771, 0.9803, 0.9937], ["Si", 0.9791, 0.7737, 0.9953], ["Si", 0.2793, 0.4746, 0.0055], ["Si", 0.4929, 0.2737, 0.9995], ["Si", 0.7752, 0.9842, 0.9995], ["Si", 0.4788, 0.7693, 0.9996], ["Si", 0.7622, 0.4764, 0.0048], ["B", 0.8896, 0.5249, 0.8402], ["O", 0.334, 0.0051, 0.762], ["O", 0.3714, 0.3747, 0.4364], ["Al", 0.6284, 0.817, 0.5142], ["O", 0.3701, 0.6312, 0.7713], ["O", 0.7697, 0.4944, 0.8606], ["O", 0.3546, 0.0325, 0.6186], ["Al", 0.4383, 0.4621, 0.6053], ["O", 0.4933, 0.304, 0.594], ["O", 0.0209, 0.2091, 0.9629], ["O", 0.0338, 0.2714, 0.6875], ["B", 0.2338, 0.0667, 0.6184], ["O", 0.1495, 0.5181, 0.8945], ["B", 0.7443, 0.6886, 0.6989], ["O", 0.6607, 0.2483, 0.5285], ["Al", 0.1148, 0.1387, 0.9277], ["O", 0.5324, 0.7241, 0.8322], ["B", 0.9146, 0.3219, 0.6948], ["Al", 0.7226, 0.452, 0.6565], ["O", 0.6094, 0.3419, 0.6743], ["B", 0.0299, 0.9179, 0.8842], ["Al", 0.4133, 0.8017, 0.7301], ["O", 0.4683, 0.4986, 0.8335], ["Al", 0.4687, 0.9309, 0.6354], ["B", 0.0039, 0.6836, 0.5799], ["B", 0.5547, 0.7065, 0.5879], ["O", 0.2212, 0.2004, 0.6174], ["B", 0.2506, 0.8435, 0.8578], ["O", 0.3439, 0.4351, 0.9071], ["O", 0.4538, 0.6616, 0.7064], ["O", 0.9148, 0.6018, 0.5609], ["O", 0.9255, 0.1149, 0.8271], ["O", 0.6612, 0.7072, 0.5608], ["Al", 0.6186, 0.1736, 0.6704], ["O", 0.3069, 0.4275, 0.5764], ["O", 0.2755, 0.2016, 0.5356], ["B", 0.4082, 0.8368, 0.4775], ["O", 0.573, 0.5609, 0.9012], ["Al", 0.1408, 0.2492, 0.5128], ["O", 0.2266, 0.5338, 0.9613], ["O", 0.6844, 0.5246, 0.9625], ["Al", 0.1354, 0.7511, 0.7018], ["B", 0.2119, 0.2709, 0.8019], ["O", 0.328, 0.9347, 0.8444], ["O", 0.3118, 0.204, 0.8121], ["O", 0.561, 0.2459, 0.9545], ["O", 0.846, 0.2712, 0.7262], ["B", 0.8482, 0.1336, 0.6206], ["B", 0.4308, 0.5847, 0.7377], ["O", 0.7764, 0.3014, 0.456], ["B", 0.5492, 0.2363, 0.8338], ["O", 0.8105, 0.2416, 0.9032], ["Al", 0.6851, 0.3774, 0.4906], ["O", 0.1196, 0.6369, 0.5812], ["B", 0.8763, 0.7464, 0.8644], ["O", 0.1808, 0.6066, 0.6931], ["O", 0.514, 0.8439, 0.77], ["O", 0.7809, 0.4671, 0.5226], ["Al", 0.1561, 0.4828, 0.579], ["O", 0.8888, 0.8657, 0.4339], ["O", 0.6981, 0.0691, 0.8755], ["Al", 0.7514, 0.5689, 0.564], ["B", 0.2209, 0.9359, 0.7601], ["O", 0.0252, 0.7236, 0.95], ["O", 0.4528, 0.9458, 0.4601], ["O", 0.4179, 0.9137, 0.6892], ["Al", 0.0088, 0.9061, 0.6297], ["O", 0.4682, 0.1833, 0.6984], ["B", 0.8369, 0.1435, 0.726], ["Al", 0.8695, 0.1048, 0.876], ["Al", 0.227, 0.4698, 0.6731], ["O", 0.507, 0.5938, 0.5928], ["O", 0.7563, 0.736, 0.8588], ["O", 0.074, 0.3983, 0.5413], ["O", 0.9659, 0.7922, 0.5947], ["O", 0.5499, 0.2879, 0.8719], ["O", 0.4733, 0.7797, 0.5071], ["O", 0.379, 0.8704, 0.9809], ["O", 0.0404, 0.0327, 0.4641], ["O", 0.6294, 0.9164, 0.8274], ["O", 0.8398, 0.0734, 0.4877], ["Al", 0.3654, 0.0588, 0.7074], ["O", 0.789, 0.6493, 0.7378], ["Al", 0.8551, 0.3954, 0.8965], ["O", 0.1325, 0.9986, 0.6174], ["O", 0.9458, 0.2018, 0.6118], ["O", 0.8466, 0.3557, 0.9931], ["O", 0.5377, 0.693, 0.9588], ["O", 0.6422, 0.9696, 0.5274], ["O", 0.7093, 0.4427, 0.5999], ["Al", 0.9466, 0.4807, 0.519], ["O", 0.1352, 0.2453, 0.8882], ["O", 0.0084, 0.1664, 0.5216], ["O", 0.875, 0.8792, 0.9846], ["Al", 0.1166, 0.3823, 0.8634], ["O", 0.1705, 0.2657, 0.4611], ["O", 0.883, 0.5629, 0.7978], ["O", 0.2392, 0.8264, 0.7373], ["O", 0.4758, 0.4606, 0.7397], ["O", 0.7293, 0.1896, 0.6195], ["O", 0.5753, 0.2896, 0.7974], ["O", 0.7283, 0.0516, 0.9575], ["O", 0.3842, 0.3761, 0.9899], ["B", 0.7817, 0.5892, 0.7746], ["O", 0.5672, 0.4642, 0.47], ["Al", 0.0152, 0.0872, 0.7853], ["O", 0.1276, 0.4223, 0.6308], ["O", 0.5154, 0.8085, 0.6067], ["B", 0.557, 0.8288, 0.8085], ["Al", 0.4827, 0.43, 0.8848], ["B", 0.6211, 0.0243, 0.846], ["Al", 0.6547, 0.6156, 0.8529], ["Al", 0.0187, 0.599, 0.9175], ["O", 0.92, 0.0692, 0.742], ["O", 0.9248, 0.4834, 0.9326], ["Al", 0.6758, 0.17, 0.9274], ["O", 0.1334, 0.6345, 0.4352], ["O", 0.9499, 0.6399, 0.8656], ["O", 0.7373, 0.0974, 0.703], ["O", 0.9253, 0.8616, 0.8698], ["O", 0.975, 0.4931, 0.4681], ["B", 0.9612, 0.0915, 0.4921], ["O", 0.8615, 0.0099, 0.6353], ["Al", 0.5513, 0.4442, 0.7889], ["O", 0.7412, 0.812, 0.6905], ["O", 0.2776, 0.7227, 0.8508], ["O", 0.2244, 0.0458, 0.9519], ["O", 0.0335, 0.8396, 0.6778], ["Al", 0.3354, 0.2614, 0.5782], ["O", 0.2665, 0.3495, 0.7096], ["O", 0.2978, 0.7914, 0.4634], ["O", 0.5232, 0.1036, 0.8319], ["O", 0.9605, 0.4166, 0.8516], ["Al", 0.3896, 0.6443, 0.8247], ["O", 0.192, 0.3844, 0.8157], ["O", 0.0023, 0.0317, 0.9022], ["Al", 0.3659, 0.0572, 0.8147], ["O", 0.1443, 0.8751, 0.8786], ["Al", 0.655, 0.2905, 0.5815], ["O", 0.121, 0.964, 0.781], ["Al", 0.0759, 0.2678, 0.6318], ["Al", 0.4441, 0.3515, 0.6963], ["B", 0.5998, 0.5956, 0.9436], ["O", 0.8718, 0.4055, 0.6689], ["Al", 0.6908, 0.0963, 0.5013], ["O", 0.6004, 0.0168, 0.6498], ["Al", 0.1616, 0.2305, 0.7197], ["O", 0.7107, 0.6042, 0.6701], ["B", 0.2466, 0.4954, 0.9219], ["O", 0.7139, 0.7528, 0.4734], ["O", 0.6656, 0.5587, 0.7919], ["Al", 0.7394, 0.9558, 0.6707], ["O", 0.1226, 0.2164, 0.7732], ["O", 0.385, 0.4515, 0.6564], ["O", 0.624, 0.118, 0.4457], ["O", 0.2161, 0.0973, 0.6992]]}, "definitions": "The barrier for holes is the channel's valence edge less the insulator's, and that for electrons is the insulator's conduction edge less the channel's. By our own rule, the glass's valence edge passes over one filled level for every 20 anions, which in oxides usually puts it 0.2 to 0.7 eV under the highest, and with nitrogen can put it further. Its conduction edge passes over up to as many empty levels that are spread over fewer than ten atoms.", "run_times": ["r²SCAN and HSE06 on the channel's crystal in our DFT code (8 atoms): 26 s on 16 vCPUs (Intel Xeon).", "melt, quench and vibrations of the glass with PET-MAD, 6 runs (125 atoms): 1,230 to 2,895 s each on 4 vCPUs (AMD EPYC, Intel Xeon).", "r²SCAN relaxation of the glass in our DFT code, 6 runs (125 atoms): 151 to 278 s each on 16 vCPUs (AMD EPYC).", "levels of the glass in our DFT code, once with HSE06 and twice with dielectric-dependent PBE0, 6 runs (125 atoms): 172 to 465 s each on 16 vCPUs (AMD EPYC, Intel Xeon).", "melt and quench of the insulator on the channel with PET-MAD, 10 runs (244 atoms): 619 to 1,450 s each on 16 vCPUs (AMD EPYC, Intel Xeon).", "r²SCAN relaxation of the stack in our DFT code, 10 runs (244 atoms): 80 to 220 s each on 16 vCPUs (AMD EPYC, Intel Xeon)."]}